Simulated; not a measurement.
{"formula": "CdO", "space_group": "I4/mcm", "property": "band gap", "method": {"name": "HSE06, without phonons or spin–orbit coupling, but for the values that name the coupling", "program": "dft", "known_error": "In our tests on 31 oxides and halides of Zn, Cd, Ga, In, Ge, Sn or Sb, HSE06's gap was nearly always narrower than the measured one, by 0.55 eV on average."}, "notes": ["HSE06's band edges were sought on its k-mesh, at points where the ground state's bands lie at or near their edges, and where its own levels pointed to a narrower gap. So a place that symmetry doesn't fix is usually taken from those bands, and is only rough.", "Coordinates of k are in the reciprocal axes of the conventional cell."], "structure": {"cell": {"a": 7.647, "c": 4.698}, "sites": [["Cd", "8h", 0.1504, 0.6504, 0], ["O", "8h", 0.3531, 0.8531, 0]], "relaxed_in": "r²SCAN", "starting_structure": "a calculated one from the Alexandria database"}, "values": {"band_gap_eV": 1.0, "gap_type": "indirect", "valence_top_at": "near k = (0, 0, 0.53)", "conduction_bottom_at": "Γ", "least_direct_gap_eV": 1.91, "least_direct_gap_at": "Γ", "band_gap_with_spin_orbit_eV": 1.0}, "measured": ["Measured on CdO (phase not stated): band gap 0.84 eV (low-temperature data where available).", "Measured on CdO (Fm-3m): optical gap 2.29 eV (polycrystal, direct, Burstein-shifted, electron concentration 0.9 to 1.6e20 cm-3, photocurrent quantum yield spectra).", "Measured on CdO (Fm-3m): smallest direct gap 2.29 eV (polycrystal, Burstein-shifted, degenerate n-type, 0.9-1.6e20 electrons per cm3, photocurrent quantum-yield spectra).", "Measured on CdO (rocksalt, Fm-3m): smallest direct gap 2.35 eV (direct optical gap).", "Measured on CdO (Fm-3m): smallest direct gap 2.26 eV (polycrystal, optical, degenerate n-type, annealed at 900 C, Burstein shifted, photocurrent spectroscopy)."], "ground_state": {"method": "r²SCAN", "program": "dft", "energy_above_hull_meV_per_atom": 110, "band_gap_eV": 0.1, "magnetic_order": "none"}, "notes_on_the_results": {"notes": ["Spin–orbit coupling doesn't change the gap in r²SCAN on this structure, and so is taken not to change HSE06's.", "The remaining notes are on the crystal's structure and ground state.", "The crystal lies 110 meV per atom above another structure of this formula, a measured one (COD 9006671) in space group Fm-3m."]}, "run_times": {"this_property": ["HSE06 single point with band energies (8 atoms, 6×6×6 k-mesh, bands at 2 k-points): 20 s on 16 vCPUs (AMD EPYC).", "r²SCAN+SOC single point with band energies (8 atoms, 108 k-points, with a search for the band edges over many further k-points): 4 s on 16 vCPUs (AMD EPYC).", "Together these used 6.4 vCPU-minutes.", "Of these, the runs added for a study of the band edges with spin–orbit coupling (methods run: r²SCAN+SOC) used 64 vCPU-seconds.", "A calculation may also rest on runs that weren't added for it."]}}